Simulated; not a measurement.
{"title": "On ScF₃(100) at its fivefold site, one Sc atom takes 2 acac in exchange for the surface's halide", "sort": "ligand exchange", "process": "A model of a step in thermal atomic layer etching. Materials and reagents are varied systematically, so this pair needn't be a known or workable etch.", "surface": "ScF₃(100) at its fivefold site. The reacting atom is one of the top Sc atoms, chosen for its low coordination. It starts with 5 F as neighbours, of which no F is terminal.", "notation": "Each energy is that of its equation's right side less the left, so it's negative where energy is released. What isn't in square brackets is a gas. acac is acetylacetonate.", "series": [{"series": "On fluorides and fluorinated surfaces, a metal atom takes 2 acac in exchange for the surface's halide", "what_changes": "the surface", "here": "ScF₃(100) at its fivefold site"}, {"series": "On ScF₃(100) at its fivefold site, one Sc atom takes 2 of an anionic ligand in exchange for the surface's halide", "what_changes": "the ligand", "here": "acac"}, {"series": "On ScF₃(100) at its fivefold site, one Sc atom takes one acac after another", "what_changes": "their number", "here": 2}], "method": {"slab": "The slab was cut from the crystal, at r²SCAN+rVV10's lattice, as a stoichiometric and nonpolar one whose ending the learned potential PET-MAD chose. Both its sides were relaxed in r²SCAN+rVV10 before its lowest atoms were held. For this record DFT relaxed all but the 35 held atoms of the slab's 120 (Sc₃₀F₉₀), in a periodic cell of 12.72 by 12.72 Å at 90° (1.62 nm²) that is 32.5 Å high.", "dft": "Plane-wave PAW DFT in our DFT code, with a cutoff of 570 eV (around which the plane waves fade out), the Γ point alone, Gaussian smearing of 0.02 eV and a dipole correction. Each gas is one molecule in a box, at the same cutoff. Structures were converged on r²SCAN+rVV10's own forces, to 0.03 eV/Å unless a doubt says otherwise, by our optimiser, in which a learned potential only chooses the next point. Each energy is then a single point with a search for lower electronic states, magnetic ones included. The values in HSE06-D3(BJ), rev-vdW-DF2, RPBE and ωB97M-V are such single points on r²SCAN+rVV10's structures, and not those methods' own minima or saddles. RPBE has no dispersion term, so can put a state that dispersion binds, as it does a large adsorbed molecule, far too high.", "search": "Each changed surface was searched with the potential PET-MAD-S 1.6, learned from r²SCAN without spin, with D3(BJ) added, in 144 to 528 relaxations from random starts, short hot dynamics, ligands placed anew and hops of anions. Only forms in which every ligand is whole and bonded to the reacting atom, and no other metal atom has moved by over 1.6 Å, were counted. Those counts include a deeper search, from new starts and with more moves of anions, for the surface with 2 acac on its Sc atom and 2 F fewer and the surface without its Sc atom and 3 F. The vacancy was also searched without the limit on moves. More starts were then made from these states' forms and their relatives' (with other ligands, or more or fewer, on this slab or a like one), and most were first relaxed and ranked with a second learned potential. Such a start led DFT to the given form of [the surface with 2 acac on its Sc atom and 2 F fewer], [the surface without its Sc atom and 3 F] and [the surface without its Sc atom and 3 F, with its other metal atoms free to change sites]. This record's counts and times leave out that ranking, and the starts that weren't kept. Molecules' shapes and spins were searched with the learned potential OrbMol-v2. DFT relaxed the lowest one or few of each, and its own lowest is given. A lower form may exist.", "crystal": "The bulk crystal is ScF₃ in the space group Pm-3m, relaxed in r²SCAN+rVV10, with a 5×5×5 mesh of k-points."}, "known_errors": ["This sort missed our check against the temperatures at which chlorosilanes and TiCl₄ begin to etch fluoride powders, which tests only an order. Over 17 cases, the energy of an atom's whole removal from one flat face in r²SCAN+rVV10 put 28 of 38 like pairs (74%) in the measured order, where the mark was 75% and chance gives 50%. Those cases rest on seven slabs, and no other ligand or sort of surface was tested.", "Those repeats were made without any deeper search. On halides, slabs with 1.5 to 2.1 times the atoms changed 12 cases' energies by 0.076 eV on average (2.1% of their mean size), and by at most 0.22. VASP, on the same structures and where it found the same total moments, changed 26 cases' energies by 0.035 eV on average (1.3% of their mean size), and by at most 0.18. A finer k-mesh changed 24 cases' energies by 0.007 eV on average (0.2% of their mean size), and by at most 0.08.", "With two or more ligands on the atom, one search alone can miss a far lower form. ", "Molecules and crystals passed our check of the changes between like cases, against measured or tabulated enthalpies, which include the vibrations that these energies lack. r²SCAN+rVV10's mean errors, with their shares of the enthalpies' mean size, were 0.17 eV (5%) for 19 sublimations of halides, 0.10 eV (9%) for 13 gaseous dimers and adducts, 0.31 eV (33%) for 9 gas reactions that each exchange two to four F for Cl (half of it from InF₃ alone) and 0.33 eV (35%) for 4 reactions that form gaseous acetylacetonates. In the first two groups its values mostly lie above the enthalpies. On r²SCAN+rVV10's structures the four shares were 4, 8, 50 and 52% in HSE06-D3(BJ); 11, 10, 39 and 46% in rev-vdW-DF2; 43, 42, 41 and 53% in RPBE; 4, 5, 35 and 24% in ωB97M-V.", "Energies are electronic ones, extrapolated to no smearing, with no zero-point, thermal or entropy terms and no spin–orbit coupling. They hold for this slab and coverage, and the slab's size wasn't varied for this case.", "These are differences between minima. No barrier was calculated, nor any decomposition of the ligands, and each gas is the one written molecule, though some would condense or form larger ones."], "doubts": ["Some of these results are doubtful; see the notes after them."], "values": [{"quantity": "energy to take up the last ligand from its acid", "definition": "[the surface with 1 acac on its Sc atom and 1 F fewer] + Hacac → [the surface with 2 acac on its Sc atom and 2 F fewer] + HF", "eV": {"r²SCAN+rVV10": 0.07, "HSE06-D3(BJ)": 0.36, "rev-vdW-DF2": 0.41, "RPBE": 1.9, "ωB97M-V": 0.0}, "agreement": "The 4 methods with dispersion span 0.41 eV. RPBE, without dispersion, has the same sign as r²SCAN+rVV10."}, {"quantity": "energy for the atom to leave with its ligands", "definition": "[the surface with 2 acac on its Sc atom and 2 F fewer] → [the surface without its Sc atom and 3 F] + ScF(acac)₂", "eV": {"r²SCAN+rVV10": 4.65, "HSE06-D3(BJ)": 4.86, "rev-vdW-DF2": 4.1, "RPBE": 2.16, "ωB97M-V": 4.76}, "agreement": "The 4 methods with dispersion agree on the sign, and span 0.76 eV, or 16% of r²SCAN+rVV10's value. RPBE, without dispersion, has the same sign as r²SCAN+rVV10."}, {"quantity": "energy for the atom to leave as its plain halide", "definition": "[the starting surface] → [the surface without its Sc atom and 3 F] + ScF₃", "eV": {"r²SCAN+rVV10": 5.04, "HSE06-D3(BJ)": 5.53, "rev-vdW-DF2": 4.78, "RPBE": 4.57, "ωB97M-V": 5.09}, "agreement": "The 4 methods with dispersion agree on the sign, and span 0.75 eV, or 15% of r²SCAN+rVV10's value. RPBE, without dispersion, has the same sign as r²SCAN+rVV10."}, {"quantity": "energy of the whole removal from this site", "definition": "[the starting surface] + 2 Hacac → [the surface without its Sc atom and 3 F] + ScF(acac)₂ + 2 HF", "eV": {"r²SCAN+rVV10": 3.84, "HSE06-D3(BJ)": 4.29, "rev-vdW-DF2": 3.79, "RPBE": 3.91, "ωB97M-V": 3.76}, "agreement": "The 4 methods with dispersion agree on the sign, and span 0.53 eV, or 14% of r²SCAN+rVV10's value. RPBE, without dispersion, has the same sign as r²SCAN+rVV10."}, {"quantity": "energy of the vacancy's healing", "definition": "[the surface without its Sc atom and 3 F] → [the surface without its Sc atom and 3 F, with its other metal atoms free to change sites]", "eV": {"r²SCAN+rVV10": -0.47, "HSE06-D3(BJ)": -0.46, "rev-vdW-DF2": -0.44, "ωB97M-V": -0.5}}, {"quantity": "energy of the whole removal from the bulk crystal", "definition": "[one Sc atom's share of the bulk crystal] + 2 Hacac → ScF(acac)₂ + 2 HF", "eV": {"r²SCAN+rVV10": 2.56, "HSE06-D3(BJ)": 2.46, "rev-vdW-DF2": 2.28, "RPBE": 1.82, "ωB97M-V": 2.46}, "agreement": "The 4 methods with dispersion agree on the sign, and span 0.28 eV, or 11% of r²SCAN+rVV10's value. RPBE, without dispersion, has the same sign as r²SCAN+rVV10."}, {"quantity": "energy to take up the last ligand from another reagent", "definition": "[the surface with 1 acac on its Sc atom and 1 F fewer] + Sn(acac)₂ → [the surface with 2 acac on its Sc atom and 2 F fewer] + SnF(acac)", "eV": {"r²SCAN+rVV10": -0.16, "HSE06-D3(BJ)": 0.13, "rev-vdW-DF2": 0.15, "ωB97M-V": -0.15}}, {"quantity": "energy of the whole removal from this site by that reagent", "definition": "[the starting surface] + 2 Sn(acac)₂ → [the surface without its Sc atom and 3 F] + ScF(acac)₂ + 2 SnF(acac)", "eV": {"r²SCAN+rVV10": 3.39, "HSE06-D3(BJ)": 3.84, "rev-vdW-DF2": 3.26, "RPBE": 2.78, "ωB97M-V": 3.47}, "agreement": "The 4 methods with dispersion agree on the sign, and span 0.58 eV, or 17% of r²SCAN+rVV10's value. RPBE, without dispersion, has the same sign as r²SCAN+rVV10."}], "notes": ["In the search for the surface with 2 acac on its Sc atom and 2 F fewer, the learned potential met a form 0.88 eV below the given one, in which a ligand was no longer bonded to the reacting atom, and which DFT didn't calculate. That form was passed over, so the state may be metastable.", "The energies of leaving and removal are to the vacancy at the atom's own site. Adding the energy of healing gives them once its neighbours have moved. The healed form includes a wider rearrangement of the slab."], "states": {"about": "All of these are r²SCAN+rVV10's, unless a key names another method. An atom's number is its place in the cell, and a bonded neighbour is any atom within about 1.3 times the sum of the covalent radii. A slab's gap and edges are those of the whole thin slab at its k-points, surface states and underside included, so they aren't the material's own. Where a molecule has no bound empty level, its LUMO is a state of its box. The dipole is the whole cell's, and is positive where its positive end is on top. Numbers differ from state to state. Positions are those of the reacting atom, its ligands and their bonded neighbours, or of the atoms around a vacancy, with the vacuum along +z.", "each": [{"state": "the starting surface", "formula": "Sc₃₀F₉₀", "bonded_neighbours_Å": {"Sc23": "F70 1.92, F97 1.98, F98 1.99, F99 1.99, F92 1.99"}, "bonds_that_tie_it_to_the_surface_Å": {"Sc23": [1.92, 1.98, 1.99, 1.99, 1.99]}, "bader_charges_e": {"Sc23": 2.27}, "gap_eV": {"r²SCAN+rVV10": 5.96, "HSE06-D3(BJ)": 7.66}, "band_edges_from_the_vacuum_eV": {"r²SCAN+rVV10": {"highest_filled": -10.08, "lowest_empty": -4.12}, "HSE06-D3(BJ)": {"highest_filled": -11.18, "lowest_empty": -3.52}}, "dipole_e_Å": 0.01, "positions_Å": "Sc23 8.91 1.27 15.91; F70 8.82 1.41 13.99; F92 10.78 0.63 16.08; F97 9.55 3.12 16.28; F98 7.06 1.87 16.30; F99 8.31 -0.61 16.11"}, {"state": "the surface with 1 acac on its Sc atom and 1 F fewer", "formula": "Sc₃₀C₅H₇O₂F₈₉", "other_starts_relaxed_by_dft_lie_higher_by_eV": [0.06, 0.38], "bonded_neighbours_Å": {"Sc23": "O126 2.01, F98 2.02, F70 2.02, F92 2.03, F97 2.04, F99 2.06"}, "bonds_that_tie_it_to_the_surface_Å": {"Sc23": [2.02, 2.02, 2.03, 2.04, 2.06]}, "ligands'_bonds_to_metal_atoms_Å": ["acac: O120–Sc24 1.97, O126–Sc23 2.01"], "rise_from_its_starting_place_Å": 0.08, "bader_charges_e": {"Sc23": 2.27, "O120": -1.27, "O126": -1.27, "sum over the ligands": -0.61}, "gap_eV": {"r²SCAN+rVV10": 3.53, "HSE06-D3(BJ)": 4.38}, "dipole_e_Å": 1.07}, {"state": "the surface with 2 acac on its Sc atom and 2 F fewer", "formula": "Sc₃₀C₁₀H₁₄O₄F₈₈", "other_starts_relaxed_by_dft_lie_higher_by_eV": [0.33, 0.42, 0.5], "bonded_neighbours_Å": {"Sc23": "F70 2.01, F97 2.01, F98 2.02, F92 2.04, O125 2.05, O139 2.29"}, "bonds_that_tie_it_to_the_surface_Å": {"Sc23": [2.01, 2.01, 2.02, 2.04]}, "ligands'_bonds_to_metal_atoms_Å": ["acac: O119–Sc30 1.98, O125–Sc23 2.05", "acac: O133–Sc25 2.10, C136–Sc26 2.67, O139–Sc23 2.29, O139–Sc26 2.53"], "rise_from_its_starting_place_Å": 0.13, "bader_charges_e": {"Sc23": 2.26, "O119": -1.26, "O125": -1.26, "O133": -1.26, "O139": -1.26, "sum over the ligands": -1.29}, "gap_eV": {"r²SCAN+rVV10": 3.08, "HSE06-D3(BJ)": 3.9}, "band_edges_from_the_vacuum_eV": {"r²SCAN+rVV10": {"highest_filled": -6.35, "lowest_empty": -3.26}, "HSE06-D3(BJ)": {"highest_filled": -6.8, "lowest_empty": -2.9}}, "dipole_e_Å": 1.67}, {"state": "Hacac", "formula": "C₅H₈O₂", "bonded_neighbours_Å": {"H1": "O8 1.03"}, "bader_charges_e": {"H1": 0.65, "O8": -1.2}}, {"state": "HF", "formula": "HF", "bonded_neighbours_Å": {"H1": "F2 0.92"}, "bader_charges_e": {"H1": 0.72, "F2": -0.72}}, {"state": "the surface without its Sc atom and 3 F", "formula": "Sc₂₉F₈₇", "other_starts_relaxed_by_dft_lie_higher_by_eV": [0.4, 0.5, 0.62, 0.79], "bonded_neighbours_Å": {"Sc13": "F39 1.91, F69 2.00, F68 2.00, F70 2.00, F61 2.01", "Sc25": "F100 1.99, F109 2.03, F77 2.04, F90 2.04, F99 2.08, F101 2.21", "Sc23": "F97 2.00, F108 2.01, F95 2.02, F71 2.03, F92 2.11, F96 2.16", "Sc24": "F74 1.98, F98 2.00, F94 2.00, F108 2.13, F97 2.13, F99 2.14", "Sc28": "F86 2.00, F105 2.01, F106 2.03, F89 2.04, F109 2.11, F100 2.14", "F95": "Sc23 2.02, Sc22 2.11", "F90": "Sc25 2.04, Sc29 2.09"}, "gap_eV": {"r²SCAN+rVV10": 5.6, "HSE06-D3(BJ)": 7.32}, "dipole_e_Å": 0.18, "positions_Å": "Sc13 8.92 1.25 11.89; Sc23 7.74 -3.77 15.88; Sc24 6.18 -6.68 15.83; Sc25 3.96 2.60 15.89; Sc28 1.01 4.07 15.81; F90 2.55 1.25 15.30; F95 9.05 -5.18 15.27"}, {"state": "ScF(acac)₂", "formula": "ScC₁₀H₁₄O₄F", "bonded_neighbours_Å": {"Sc1": "F2 1.85, O3 2.07, O23 2.08, O9 2.08, O17 2.08"}, "bader_charges_e": {"Sc1": 2.15, "F2": -0.72, "O3": -1.25, "O9": -1.25, "O17": -1.25, "O23": -1.25}, "homo_lumo_gap_eV": {"r²SCAN+rVV10": 3.6, "HSE06-D3(BJ)": 4.42}, "positions_Å": "Sc1 11.06 9.71 8.61; F2 11.21 8.56 7.16; O3 11.21 8.58 10.34; C4 10.35 8.12 11.17; C5 10.89 7.24 12.25; C6 8.98 8.40 11.11; C7 8.41 9.20 10.11; C8 6.93 9.44 10.10; O9 9.07 9.77 9.18; H10 10.12 6.91 12.95; H11 11.68 7.77 12.78; H12 11.36 6.36 11.79; H13 8.34 7.97 11.86; H14 6.73 10.51 10.10; H15 6.42 8.97 10.94; H16 6.52 9.04 9.17; O17 10.81 11.64 7.88; C18 11.61 12.62 7.72; C19 11.03 13.82 7.03; C20 12.94 12.63 8.15; C21 13.55 11.54 8.78; C22 14.99 11.61 9.19; O23 12.95 10.44 9.04; H24 10.71 13.53 6.03; H25 11.74 14.64 6.96; H26 10.14 14.14 7.56; H27 13.53 13.51 7.97; H28 15.43 12.58 8.98; H29 15.54 10.83 8.66; H30 15.07 11.39 10.25"}, {"state": "ScF₃", "formula": "ScF₃", "bonded_neighbours_Å": {"Sc1": "F3 1.84, F4 1.84, F2 1.84"}, "bader_charges_e": {"Sc1": 2.16, "F4": -0.72}}, {"state": "the surface without its Sc atom and 3 F, with its other metal atoms free to change sites", "formula": "Sc₂₉F₈₇", "other_starts_relaxed_by_dft_lie_higher_by_eV": [0.77, 0.79, 0.99, 1.0, 1.0, 1.1, 1.26], "bonded_neighbours_Å": {"Sc29": "F69 1.92, F96 1.96, F97 2.02, F91 2.02, F95 2.12", "F95": "Sc22 2.11, Sc29 2.12", "F69": "Sc29 1.92, Sc13 2.10", "F97": "Sc29 2.02, Sc23 2.17", "F96": "Sc29 1.96, Sc25 2.12", "F91": "Sc29 2.02, Sc26 2.12", "Sc26": "F81 1.95, F103 2.03, F104 2.04, F98 2.08, F109 2.09, F91 2.12", "Sc21": "F63 1.96, F105 2.04, F93 2.07, F107 2.10, F108 2.10, F92 2.10"}, "gap_eV": {"r²SCAN+rVV10": 5.53, "HSE06-D3(BJ)": 7.13}, "dipole_e_Å": 1.14}, {"state": "Sn(acac)₂", "formula": "SnC₁₀H₁₄O₄", "bonded_neighbours_Å": {"Sn1": "O8 2.15, O22 2.15, O2 2.26, O16 2.26"}, "bader_charges_e": {"Sn1": 1.45, "O22": -1.25}}, {"state": "SnF(acac)", "formula": "SnC₅H₇O₂F", "bonded_neighbours_Å": {"Sn1": "F2 1.96, O9 2.13, O3 2.13"}, "bader_charges_e": {"Sn1": 1.44, "F2": -0.76, "O9": -1.25}}]}, "notes_on_the_results": {"doubts": ["In the surface without its Sc atom and 3 F, 3 atoms that lay over 6 Å from the site have moved by over 0.9 Å, so its energy includes a wider rearrangement, and may depend on the cell.", "Against the bulk crystal the vacancy costs 1.28 eV in r²SCAN+rVV10 but 1.83 in HSE06-D3(BJ), so its form may be peculiar to the former."]}, "run_times": ["r²SCAN+rVV10 relaxation in our DFT code, with the learned potential PET-MAD choosing the steps, 22 runs (116 to 146 atoms): 44 to 277 s each on 16 vCPUs (AMD EPYC, AMD EPYC 9755, Intel Xeon).", "r²SCAN+rVV10 single point in our DFT code, with a search for lower electronic states, 22 runs (116 to 146 atoms): 87 to 596 s each on 16 vCPUs (AMD EPYC, AMD EPYC 9755, Intel Xeon).", "search for low forms with the learned potential PET-MAD and D3(BJ), 5 runs (116 to 146 atoms): 1,313 to 5,482 s each on 16 vCPUs (AMD EPYC, Intel Xeon).", "search for low forms with the learned potential PET-MAD and D3(BJ), 3 runs (116 to 120 atoms): 1,536 to 3,007 s each on 32 vCPUs (AMD EPYC).", "rev-vdW-DF2 single point in our DFT code, with a search for lower electronic states, 5 runs (116 to 146 atoms): 55 to 226 s each on 16 vCPUs (AMD EPYC, AMD EPYC 9755, Intel Xeon).", "RPBE single point in our DFT code, with a search for lower electronic states, 5 runs (116 to 146 atoms): 38 to 130 s each on 16 vCPUs (AMD EPYC, AMD EPYC 9755).", "HSE06-D3(BJ) single point in our DFT code, with a search for lower electronic states, 4 runs (116 to 146 atoms): 18 to 24 s each on one H100.", "ωB97M-V single point in our DFT code, with a search for lower electronic states (120 atoms): 54 s on one H200.", "HSE06-D3(BJ) single point in our DFT code, with a search for lower electronic states (133 atoms): 1,057 s on 16 vCPUs (Intel Xeon).", "a run of our DFT code that needed more memory, 2 runs (30 to 133 atoms): 160 to 1,104 s each on 16 vCPUs (AMD EPYC).", "ωB97M-V single point in our DFT code, with a search for lower electronic states (133 atoms): 2,993 s on 32 vCPUs (AMD EPYC 9755).", "ωB97M-V single point in our DFT code, with a search for lower electronic states, 3 runs (116 to 146 atoms): 52 to 58 s each on one H100.", "search for a molecule's low forms with the learned potential OrbMol-v2, 6 runs (2 to 30 atoms): 13 to 932 s each on 8 vCPUs (AMD EPYC).", "r²SCAN+rVV10 relaxation of a molecule in our DFT code, with the learned potential OrbMol-v2 choosing the steps, 6 runs (2 to 30 atoms): 12 to 823 s each on 16 vCPUs (AMD EPYC, Intel Xeon).", "r²SCAN+rVV10 single point of a molecule in our DFT code, with a search for lower electronic states, 4 runs (2 to 16 atoms): 32 to 53 s each on 8 vCPUs (AMD EPYC).", "rev-vdW-DF2 single point of a molecule in our DFT code, with a search for lower electronic states, 4 runs (2 to 16 atoms): 18 to 34 s each on 8 vCPUs (AMD EPYC).", "RPBE single point of a molecule in our DFT code, with a search for lower electronic states, 4 runs (2 to 16 atoms): 9 to 20 s each on 8 vCPUs (AMD EPYC).", "HSE06-D3(BJ) single point of a molecule in our DFT code, with a search for lower electronic states, 3 runs (15 to 29 atoms): 13 to 19 s each on one H200.", "ωB97M-V single point of a molecule in our DFT code, with a search for lower electronic states, 3 runs (15 to 29 atoms): 21 to 29 s each on one H200.", "HSE06-D3(BJ) single point of a molecule in our DFT code, with a search for lower electronic states, 2 runs (2 to 4 atoms): 19 to 24 s each on 8 vCPUs (AMD EPYC).", "ωB97M-V single point of a molecule in our DFT code, with a search for lower electronic states, 2 runs (2 to 4 atoms): 60 to 66 s each on 8 vCPUs (AMD EPYC).", "r²SCAN+rVV10 single point of a molecule in our DFT code, with a search for lower electronic states, 2 runs (29 to 30 atoms): 47 to 269 s each on 16 vCPUs (AMD EPYC, Intel Xeon).", "rev-vdW-DF2 single point of a molecule in our DFT code, with a search for lower electronic states, 2 runs (29 to 30 atoms): 32 to 41 s each on 16 vCPUs (AMD EPYC).", "RPBE single point of a molecule in our DFT code, with a search for lower electronic states, 2 runs (29 to 30 atoms): 17 to 28 s each on 16 vCPUs (AMD EPYC).", "HSE06-D3(BJ) single point of a molecule in our DFT code, with a search for lower electronic states (30 atoms): 106 s on 16 vCPUs (AMD EPYC).", "ωB97M-V single point of a molecule in our DFT code, with a search for lower electronic states (30 atoms): 493 s on 32 vCPUs (AMD EPYC 9755).", "r²SCAN+rVV10 single point of the bulk crystal in our DFT code, with a search for lower electronic states (4 atoms): 5 s on 16 vCPUs (AMD EPYC).", "rev-vdW-DF2 single point of the bulk crystal in our DFT code, with a search for lower electronic states (4 atoms): 4 s on 16 vCPUs (AMD EPYC).", "RPBE single point of the bulk crystal in our DFT code, with a search for lower electronic states (4 atoms): 5 s on 16 vCPUs (AMD EPYC).", "HSE06-D3(BJ) single point of the bulk crystal in our DFT code, with a search for lower electronic states (4 atoms): 13 s on one H200.", "ωB97M-V single point of the bulk crystal in our DFT code, with a search for lower electronic states (4 atoms): 16 s on one H200."]}